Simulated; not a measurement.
{"formula": "Ba2InSn3", "space_group": "Cm", "property": "Bader charges", "method": {"name": "r²SCAN, with Bader's analysis of the density", "program": "our DFT code", "known_error": "In our tests on over 100 crystals, our DFT code's and VASP's mean charges of an element differed by 0.01 e in the median, and by about 0.3 e at most, in perchlorates, where our DFT code's match a calculation with all the electrons."}, "notes": ["Sites are numbered by element in the order of the structure's list, and are given only where an element's atoms differ by 0.05 e or more.", "A Bader charge is not an oxidation state: in a salt it's usually smaller, and in an alloy it also counts how the atoms share the space.", "Our own script averages the atoms' charges, and gives any maximum of the density on a bond between two like atoms of a non-metal or metalloid to those atoms.", "Electrons between the atoms, as in an electride, count as an atom's unless the density has a maximum there.", "The values leave out spin–orbit coupling."], "structure": {"cell": {"a": 13.691, "b": 4.765, "c": 8.256, "beta": 127.16}, "sites": [["Ba", "2a", 0, 0, 0], ["Ba", "2a", 0.4965, 0, 0.4974], ["In", "2a", 0.203, 0, 0.5353], ["Sn", "2a", 0.2948, 0, 0.9591], ["Sn", "2a", 0.7028, 0, 0.0379], ["Sn", "2a", 0.7894, 0, 0.4592]], "relaxed_in": "r²SCAN", "starting_structure": "a calculated one from the Alexandria database"}, "values": {"mean_charges_e": {"Ba": 1.23, "In": -0.43, "Sn": -0.68}, "charges_of_unlike_sites_e": {"Sn1": -0.69, "Sn2": -0.6, "Sn3": -0.75}, "mean_basin_volumes_Å3": {"Ba": 30.8, "In": 35.2, "Sn": 39.3}}, "ground_state": {"method": "r²SCAN", "program": "our DFT code", "energy_above_hull_meV_per_atom": 25, "magnetic_order": "none"}, "run_times": {"this_property": ["Our DFT code, r²SCAN single point with Bader charges (6 atoms, 432 k-points): 44 s on 4 vCPUs (AMD EPYC)."]}}